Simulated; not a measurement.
{"property": "adsorption energy", "adsorbate": "MoO2Cl2", "adsorbate_name": "dichlorodioxomolybdenum", "adsorbate_formula": "Cl2MoO2", "surface": "bare Ru(0001)", "series": ["Adsorption of compounds of Mo on bare Ru(0001), changing the ligands", "Adsorption of MoO2Cl2 on the close-packed faces of bare metals, changing the metal", "Adsorption of MoO2Cl2 on the metals, nitrides and oxides that meet in selective deposition, changing the surface", "Adsorption of MoO2Cl2 on Ru(0001), changing how the surface is ended"], "definition": "The energy of the slab with one adsorbate, less those of the relaxed clean slab and the free adsorbate, so that a negative one means binding. It has no zero-point, thermal or spin–orbit term.", "method": "Plane-wave PAW DFT, with a dipole correction and Gaussian smearing of 0.2 eV, extrapolated to none. r²SCAN+rVV10 relaxed the slabs at a cutoff of 570 eV with a shifted 2×2 mesh, and their energies are single points with a shifted 3×3 mesh. rev-vdW-DF2 and vdW-DF2 each relaxed the lowest structure and its references again, with no search of its own (so a looser form may be lower in it) and with the slab scaled to its own lattice, at 510 eV (570 for vdW-DF2). The free adsorbate is in a box, at Γ with 0.01 eV of smearing. The DFT code's cutoffs are the middle of a smooth edge, and its single points have its search for lower electronic states. The slab's runs have no spin, and that with the adsorbate was tested for a magnetic state.", "slab": "The slab was cut from the bulk crystal, with 4 atomic layers. The lowest 2 are held at the bulk's places. Its cell has 64 Ru, and one adsorbate on one side, which is 0.99 per nm².", "search": "The learned potential PET-MAD with D3 and another learned potential proposed poses from 208 starts and 48 further moves. DFT took a few steps in 16 trials, and went on to relax 3. The search was for the whole molecule, and didn't look for its reactions, whose products may lie much lower. Starts were put in contact, so a barrier may lie between the gas and a structure here.", "known_errors": "Against 16 measured energies of NH₃ and small organic molecules on Cu, Ag, Au and Pt, r²SCAN+rVV10 failed our check. It missed them by 0.22 eV on average (31% of their mean), always binding too strongly, and changes between like cases by 0.22 eV (42%). The other methods' errors in the energies were 11% in rev-vdW-DF2, 34% in vdW-DF2 and 55% in RPBE (4 cases). None of those adsorbates had Cl or Mo. Against the RPA on its own structures, on Cu, Ru, Mo and TiN, r²SCAN+rVV10 bound molecules more strongly by 0.42 eV on average (44%, in 38 cases), and atoms and radicals by 0.45 eV (12%, in 17). rev-vdW-DF2 did so by 21% and 13%. In 70 random cases, two searches that were at least as thorough as this one differed by over 0.05 eV in five (by up to 1.2 eV, or about 50%), and in a sixth only one of them found a minimum with the molecule whole. So a lower structure is missed in a few per cent or more. In 25 cases, 1.3 to 2 times the area moved the energy by 0.02 eV on average (1%), and 0.19 at most. On ten metallic faces two more held layers moved CO's and O's energies by 0.06 eV on average (2%), and by 0.13 at most.", "doubts": ["Some of these results are doubtful; see the notes after them."], "adsorption_energy_eV": {"r²SCAN+rVV10": -3.69, "rev-vdW-DF2": -3.21, "vdW-DF2": -1.99}, "agreement": "The 3 functionals agree on the sign. They span 1.70 eV, or 46% of r²SCAN+rVV10's value.", "lower_product_from_another_start": {"about": "So in r²SCAN+rVV10 the whole adsorbate is at best metastable. The barrier to this wasn't calculated and may be high, and other products may lie lower.", "binding": "It is split into ClMoO2 (bonded to the surface's Ru) and Cl (bonded to the surface's Ru). Within the adsorbate 1 Mo–Cl bond opened.", "energy_from_the_same_zero_eV": {"r²SCAN+rVV10": -4.15, "rev-vdW-DF2": -3.66, "vdW-DF2": -2.63}}, "in_r²SCAN+rVV10": {"geometry": {"about": "A bond here is a distance within 0.4 Å of the sum of two covalent radii, or 0.3 Å with H.", "binding": "Its Mo is bonded to 1 Ru of the surface; 2 of its O are each bonded to 1 Ru of the surface; 2 of its Cl are each bonded to 2 Ru of the surface.", "bonds_to_the_surface": {"adsorbate Mo (which had bonds to 2 Cl and 2 O) to surface Ru": {"ang": [2.44], "bond_index_ICOBI": [0.8]}, "adsorbate O (which had bonds to 1 Mo) to surface Ru": {"ang": [2.08, 2.08], "bond_index_ICOBI": [0.38, 0.38]}, "adsorbate Cl (which had bonds to 1 Mo) to surface Ru": {"ang": [2.53, 2.54, 2.59, 2.6], "bond_index_ICOBI": [0.25, 0.24, 0.22, 0.22]}}, "height_of_its_lowest_Mo_over_the_outermost_Ru_ang": 2.03, "its_most_changed_bonds_free_and_adsorbed_ang": {"Mo–Cl": [[2.249, 2.7], [2.249, 2.685]], "Mo–O": [[1.675, 1.786], [1.675, 1.785]]}, "largest_move_in_the_slab_but_for_H_ang": {"Ru": 0.13}, "shortest_distance_to_its_periodic_images_ang": 6.59}, "parts_of_the_energy_eV": {"straining_the_slab": 0.38, "straining_the_adsorbate": 5.22, "joining_the_two_in_those_shapes": -9.29}, "rVV10's_term_within_the_whole_eV": -0.77, "bader_charges_e": {"net_on_the_adsorbate's_atoms": -1.19, "at_its_closest_bonds_before_and_after": {"adsorbate Mo (which had bonds to 2 Cl and 2 O)": [2.46, 1.74], "adsorbate O (which had bonds to 1 Mo)": [-0.75, -0.91], "adsorbate Cl (which had bonds to 1 Mo)": [-0.48, -0.56], "surface Ru": [-0.06, -0.04]}}, "dipole_of_the_free_adsorbate_debye": 1.22, "work_function_clean_and_covered_eV": [5.15, 4.98], "d_band_centre_of_the_clean_site_from_the_fermi_level_eV": {"Ru": -1.59}, "vibrations": {"about": "Harmonic and unscaled. The slab is fixed but for atoms bonded to the adsorbate (unless 6.5 or more times as heavy as their partner), so some modes are partly the slab's. The zero-point change is with all of it fixed. The adsorbed list has only modes with over 12% of their kinetic energy on the adsorbate. Modes against the surface are rough, and those under 100 cm⁻¹ aren't listed.", "free_per_cm": [1036, 1007, 458, 440, 344, 240, 207, 177, 117], "adsorbed_per_cm": [773, 744, 408, 367, 293, 283, 236, 224, 220, 199, 197, 197, 195, 177, 171, 170, 168, 162, 155, 154, 137, 129, 107], "change_of_zero_point_energy_on_adsorption_eV": 0.0}, "structure": {"about": "In Å, from the slab's nearest atom, with z along the outward normal.", "cell_ang": [[10.788, 0.0, 0.0], [-5.394, 9.343, 0.0], [0.0, 0.0, 27.0]], "adsorbate": ["Mo -1.40 -1.23 1.95", "O -2.82 -0.16 2.08", "O 0.01 -0.14 2.07", "Cl 0.32 -3.29 2.10", "Cl -3.13 -3.30 2.09"], "nearest_atoms_of_the_slab": ["Ru 0.00 0.00 0.00", "Ru -2.81 0.00 0.00", "Ru -1.41 -2.35 -0.22", "Ru -4.14 -2.42 -0.06", "Ru 1.32 -2.41 -0.06", "Ru -2.77 -4.68 -0.07", "Ru -0.04 -4.68 -0.07", "Ru 2.66 -0.01 -0.10", "Ru -5.47 -0.01 -0.09", "Ru -5.49 -4.73 -0.10", "Ru 2.67 -4.72 -0.10", "Ru 1.30 2.32 -0.09", "Ru -4.11 2.31 -0.10", "Ru -1.41 2.34 -0.09"]}}, "as_the_other_functionals_relaxed_it": {"rev-vdW-DF2": {"lattice_longer_by_percent": 0.5, "bond_from_its_Mo_to_Ru_ang": 2.46}, "vdW-DF2": {"lattice_longer_by_percent": 3.6, "bond_from_its_Mo_to_Ru_ang": 2.53}}, "orbital_levels_from_the_vacuum_eV": {"about": "An empty level within 1.2 eV of the vacuum is left out.", "r²SCAN+rVV10": {"free_adsorbate": {"highest_filled": -8.68, "lowest_empty": -4.51}}}, "notes_on_the_results": {"doubts": ["It counts as whole, but has 2 Mo–Cl bonds stretched by over 18%, and so has gone part of the way to a reaction."]}, "runs_below": "They are those on the slab with its adsorbate, and any that ran out of memory. The references' had like inputs, and are left out with their warnings. The first steps were stopped after six on purpose, which the DFT code can call a failure.", "run_times": ["relaxations with a learned potential, and not DFT (69 atoms): 26 s on one shared H100.", "search for poses with the learned potential PET-MAD-S 1.6.0 and D3 (69 atoms): 579 s on 16 vCPUs (AMD EPYC).", "r²SCAN+rVV10 first steps from several poses in the DFT code, 5 runs (69 atoms): 233 to 653 s each on 8 vCPUs (AMD EPYC).", "r²SCAN+rVV10 relaxation, 2 runs (69 atoms): 138 to 482 s each on 8 vCPUs (AMD EPYC).", "r²SCAN+rVV10 forces at displaced structures, for vibrations, in the DFT code (69 atoms): 3,601 s on 8 vCPUs (AMD EPYC).", "r²SCAN+rVV10 single point (69 atoms): 809 s on 16 vCPUs (AMD EPYC).", "r²SCAN+rVV10 single point (69 atoms): 304 s on 8 vCPUs (AMD EPYC).", "rev-vdW-DF2 relaxation, 2 runs (69 atoms): 97 to 124 s each on 8 vCPUs (AMD EPYC).", "rev-vdW-DF2 single point, 2 runs (69 atoms): 76 to 91 s each on 8 vCPUs (AMD EPYC).", "vdW-DF2 relaxation, 2 runs (69 atoms): 129 to 163 s each on 8 vCPUs (AMD EPYC).", "vdW-DF2 single point, 2 runs (69 atoms): 94 to 111 s each on 8 vCPUs (AMD EPYC)."]}